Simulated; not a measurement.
{"formula": "TbAu2Si2", "space_group": "I4/mmm", "property": "Mössbauer parameters", "of": {"nucleus": "197Au"}, "method": {"name": "r²SCAN", "program": "our DFT code", "known_error": "Those of linear gold(I) were 11 to 38% too small, and those of square-planar gold(III) up to 1.9 mm/s off, most of all where the measured one is near zero."}, "notes": ["Spin–orbit coupling is left out, which can move the gradients at and beside Au. In our tests it moved some heavy elements' by next to nothing, and Bi's in Bi₂Se₃ by over half.", "The remaining notes are on the crystal's structure and ground state.", "Tb is calculated as trivalent, with its 4f electrons held in the core, so their moment and levels are left out. Its PAW file is pslibrary's, regenerated with an added f projector that was set by agreement with VASP.", "The ground state's values with spin–orbit coupling are our DFT code's without it, plus the changes that VASP finds in r²SCAN, since our DFT code can't add it with our PAW files that hold 4f electrons in the core."], "values": {"sites": {"Au": {"isomer_shift_mm_per_s": null, "quadrupole_splitting_mm_per_s": -1.28, "Vzz_1e21_V_per_m2": -12.1, "asymmetry": 0, "Vzz_axis": "along c"}}}, "structure": {"cell": {"a": 4.248, "c": 10.176}, "sites": [["Tb", "2a", 0, 0, 0], ["Au", "4d", 0, 0.5, 0.25], ["Si", "4e", 0, 0, 0.3874]], "relaxed_in": "r²SCAN", "starting_structure": "a calculated one from the Materials Project"}, "ground_state": {"method": "r²SCAN", "program": "our DFT code", "energy_above_hull_meV_per_atom": 1, "magnetic_order_without_4f_moments": "none"}, "notes_on_the_results": {"notes": ["The parameters are for atoms at rest. Velocities are for the γ ray of 77.3 keV. The splitting has the sign of eQVzz, for the ground level's tabulated quadrupole moment Q of +547 mb (Stone, IAEA, INDC(NDS)-0833, 2021).", "At Au the isomer shift comes out as +2.09 mm/s.", "By Löwdin's projections in our DFT code, Au's d orbitals hold 9.58 electrons, and dxy + dx²−y² − (dxz + dyz)/2 − dz² is +0.03, with z along the axis of Vzz. These counts move charge from anions to cations, so they compare only between sites with like neighbours, and to about 0.03 electron. A positive imbalance makes Vzz more positive, but uneven p orbitals, which aren't counted, often outweigh it.", "The isomer shift is against a source in Pt, from the density at the nucleus by a straight line that is fitted to the measured shifts of 12 sites. It misses those by nearly a fifth of their range, so the shift isn't given as a value. Any hyperfine field from the 4f moments of Tb is left out."]}, "run_times": {"this_property": ["Our DFT code, r²SCAN single point with electric field gradients (5 atoms, 4,608 k-points): 58 s on 4 vCPUs (Intel Xeon).", "Our DFT code, r²SCAN single point with electric field gradients on a coarser k-mesh as a check (5 atoms, 2,025 k-points): 43 s on 4 vCPUs (Intel Xeon).", "Our DFT code, r²SCAN single point (5 atoms, 972 k-points): 16 s on 4 vCPUs (AMD EPYC).", "Together these used 7.8 vCPU-minutes."]}}